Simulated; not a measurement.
{"formula": "La5Au4In", "space_group": "P4/mmm", "property": "plasma frequency and Fermi velocity", "method": {"name": "r²SCAN", "program": "The DFT code and BoltzTraP2 26.3.1", "known_error": "In our tests on 28 metals, its plasma frequencies missed the measured ones by 13% in the median and were mostly too high, most of all in the magnets Fe and FeSn, at 1.7 and 2.6 times the measured."}, "notes": ["BoltzTraP2 interpolated the bands from 1296 irreducible k-points. The sums over the Fermi surface are at 300 K, without spin–orbit coupling. The plasma frequency is Drude's, unscreened. All electrons are taken to have one mean free path λ, which isn't calculated. Correlations that make electrons heavier are left out."], "structure": {"cell": {"a": 3.773, "c": 19.401}, "sites": [["La", "1a", 0, 0, 0], ["La", "2g", 0, 0, 0.1951], ["La", "2g", 0, 0, 0.3887], ["Au", "2h", 0.5, 0.5, 0.097], ["Au", "2h", 0.5, 0.5, 0.2903], ["In", "1d", 0.5, 0.5, 0.5]], "relaxed_in": "r²SCAN", "starting_structure": "a calculated one from the Alexandria database"}, "values": {"plasma_frequency_eV": 4.21, "rms_fermi_velocity_1e5_m_per_s": 5.26, "resistivity_times_mean_free_path_1e-16_ohm_m2": 15.9, "lowest_plasma_frequency_eV": 4.04, "highest_plasma_frequency_eV": 4.29, "resistivity_times_mean_free_path_along_best_axis_1e-16_ohm_m2": 15.3, "resistivity_times_mean_free_path_along_worst_axis_1e-16_ohm_m2": 17.1}, "ground_state": {"method": "r²SCAN", "program": "dft", "energy_above_hull_meV_per_atom": 56, "magnetic_order": "none"}, "notes_on_the_results": {"notes": ["The plasma frequency is 4.29 eV in the ab plane and 4.04 along c, with a root mean square of 4.21. On their own k-mesh, these sums have 0.68 states per eV and atom at the Fermi level.", "The resistivity times λ is 15.3 × 10⁻¹⁶ Ω m² in the ab plane and 17.1 along c, with a harmonic mean of 15.9."]}, "run_times": {"this_property": ["r²SCAN single point with band energies (10 atoms, 162 k-points, bands at 44 k-points): 18 s on 4 vCPUs (AMD EPYC).", "r²SCAN single point with band energies, 9 runs (10 atoms, 162 k-points): from 16 s (bands at 210 k-points) to 51 s (bands at 648 k-points) on 16 vCPUs, summing to 5.3 min.", "BoltzTraP2, band interpolation and Boltzmann transport, 5 runs (10 atoms, 12 bands): from 4 s (44 irreducible k-points) to 12 s (1,296 irreducible k-points) on 4 vCPUs (AMD EPYC), summing to 35 s.", "Together these used 88 vCPU-minutes."]}}